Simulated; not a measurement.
{"defect": "a dangling bond on Ga, backed by two As and one O", "passivant": "F", "place": "0.4 Å into the In₀.₅Ga₀.₅As from interface 1, the upper cation-terminated (001) face of In₀.₅Ga₀.₅As under Al₂O₃", "stack": "Al₂O₃ on cation-terminated In₀.₅Ga₀.₅As(001)", "series": ["one dangling bond's passivants (at H114, a dangling bond on Ga, backed by two As and one O) in a stack of Al₂O₃ on cation-terminated In₀.₅Ga₀.₅As(001), by the passivant", "F on the dangling bonds in a stack of Al₂O₃ on cation-terminated In₀.₅Ga₀.₅As(001)"], "model": "The clean cell has 262 atoms and is 11.8 × 11.7 Å in the plane. It repeats 19 Å of In₀.₅Ga₀.₅As and 13 Å of amorphous Al₂O₃, with no vacuum. The cell is a periodic stack of 19 Å of In₀.₅Ga₀.₅As(001), at its own r²SCAN lattice in the plane, and 13 Å of amorphous Al₂O₃, of about 3.2 g/cm³. The alloy is ordered, with In and Ga in alternate planes that are normal to the interface. The channel's two faces have 19 In–O, 14 Ga–O and 2 Ga–H bonds. The film has just enough oxygen to close every shell. The learned potentials NEP89 and PET-MAD melted the film and cooled it over about 140 ps, with restraints that kept the faces' chosen bonds, the layers and a small dipole, and kept it from crystallising. It was chosen from several such quenches for a clean gap and a weak field in the channel, in r²SCAN. r²SCAN made and undid 12 defects in it, to let it settle, and relaxed its atoms and its period. A real interface has many local structures, and this is only one model. The disorder of so small a cell leaves a built-in field of about 0.5 V/nm in the film, in HSE06, which shifts its levels with depth.", "method": "Plane-wave PAW DFT in our DFT code, with waves that fade out about a cutoff of 510 eV and end at 561, the one k-point (¼, ¼, ¼) and 0.01 eV of Gaussian smearing. The meta-GGA r²SCAN and the screened hybrid HSE06 each relaxed all the atoms, at a fixed lattice. The learned potential PET-MAD, which knows no charge, relaxed 10 starts of the bare defect and 40 with the passivant, and proposed their forms. Rough neutral single points, and then the relaxed states' orbitals, suggested which charges could be stable with the Fermi level between about -1.6 and 2.5 eV on HSE06's scale below. No charge past ±4 was tried, nor past ±2 in a cell that differs from the clean one only by an O atom or an added H. r²SCAN relaxed the likeliest forms, and any that were built by rule, with the charge +1, 0 or −1 when bare and +2, +1 or 0 with the passivant. In each charge that the passivated one held, it also relaxed any new form among the lowest two that another learned potential found from those forms and 32 or more distortions. For the passivated defect that search had two rounds, whose starts and forms are counted together, repeats included. The second had more and other distortions, and handed up to twice as many forms to r²SCAN. HSE06 relaxed the lowest of them, and further starts. Each charge's lowest state was then solved again with a free spin and a search for lower electronic states. A charge counts only if it stays at the defect, and its periodic images are removed by this study's own solution of Komsa and Pasquarello's model for layered dielectrics. The single points are only of the charges that HSE06 holds. So small a cell can't show a shallow level. A layer's band edges are calculated apart, in the same functional on a k-mesh, and lined up by the potential at its inner atoms. They are the bulk material's, and lack a thin layer's confinement, though a monolayer's are those of the lone sheet. A crystal's have r²SCAN's shift from spin–orbit coupling, which nothing else has, and a glass's lie in the tails of its bands. No energy has vibrations or temperature.", "known_errors": "Against 10 measured activation energies of H₂'s reaction with dangling bonds and of the H's loss, with zero-point terms, HSE06 was 0.35 eV off on average (16% of their size). That missed our marks, but beat predicting no change between like cases. The others' mean misses were: HISS 0.36 eV (17%), r²SCAN 0.39 eV (18%). At the Si and Ge of a channel, its barriers counted from H₂ in the gas were on average 0.33 eV too low (21%), and its energies to free an H atom 0.48 eV too high (18%). Some of the measured barriers count from H₂ dissolved in the oxide, which could move that first error by 0.1 eV (6%) either way. Those are all in Si, SiGe, SiC or SiO₂, and no other material's, passivant's or step's energy was checked. r²SCAN's anharmonic X–H stretches were on average 2.6% from 12 measured ones, some of them on free surfaces. That failed our check, as it did no better between like cases than predicting no change. Against 10 measured levels of dangling bonds at Si and SiC under SiO₂, HSE06 was 0.58 eV off on average (28% of the gap). That failed our check, as it did no better between like cases than predicting no change. On Si its +1/0 levels were on average 0.31 eV too low (28%), and its 0/−1 levels 0.13 eV too high (12%). On SiC those of a C adatom over a second-layer C, which may not be the measured centre, were 2.01 eV too high (62%). Against 46 measured levels of main-group defects in bulk crystals, placed in the middle of such stacks' channels, HSE06 gave a value for 43, and was 0.13 eV off on average (7% of the gap). That missed our marks, but beat predicting no change between like cases. Against 24 measured levels of transition metals placed likewise, HSE06 was 0.18 eV off on average (13% of the gap). That passed our check. Against 9 measured levels in insulators, which are less surely assigned, HSE06 gave a value for 7, and was 0.54 eV off on average (8% of the insulator's calculated gap), mostly too low. That missed our marks, but beat predicting no change between like cases. Against 36 measured valence offsets at insulators, HSE06 was 0.73 eV off on average (36% of their size), mostly too low. That missed our marks, but beat predicting no change between like cases. HSE06's isotropic hyperfine couplings were a median of 22% from 9 measured ones. That missed our marks, but beat predicting no change between like cases. This stack's HSE06 barrier for holes from In₀.₅Ga₀.₅As into amorphous Al₂O₃, as a mean over its interfaces, is 0.50 eV (19%) under one laboratory's measurement. This stack's HSE06 barrier for electrons from the valence edge of In₀.₅Ga₀.₅As into amorphous Al₂O₃, as a mean over its interfaces, is 0.08 eV (2%) under the median of 2 laboratories' measurements. A 4×4 k-mesh moved r²SCAN's formation energies of seven defects by up to 0.03 eV (about 1%) in a stack on Si that is 12 Å wide, and a Si vacancy's by 0.18 eV (about 5%) in one of 11 Å. The search for forms had one round unless the method says two, and it can miss a lower one, above all in a glass. After one round, a harder search put some charge over 0.1 eV lower in r²SCAN in 18 of 70 random defects, by 0.55 eV on average (19% of those formation energies) and up to 1.3. After two, a third round did so in 8 of 50 others, by 0.47 eV on average (23% of those formation energies) and up to 1.0. A state with fewer than two unpaired electrons had our DFT code's light search for lower electronic states, and its standard one lowered none of 180 such states. In 139 defects, VASP's r²SCAN levels on the same structures differed by 0.02 eV on average (0.8% of the first layer's HSE06 gap). In 73 cases drawn at random, a wider search from another seed found a passivated form over 0.1 eV lower in r²SCAN for 21, by up to 3.44 eV (74% of its binding energy). In 69 cases, VASP's r²SCAN binding energy on the same structures differed by 0.03 eV on average (0.5%).", "notes": ["The stack was built round an H atom at this site, so a larger passivant may have less room than one that was there as the insulator grew.", "In each charge the search preferred forms in which the passivant stays as a cap on that atom. One with other bonds can be lower.", "The lone interstitial: In HSE06's charge +1 it brings the new bonds As57–F263 and Ga66–F263. In HSE06's charge −1 it brings the new bond Ga66–F263.", "Bare: At a level outside the gap of In₀.₅Ga₀.₅As, one of the two charges would in time give its carrier to those bands. It stays at the defect here, since this thin cell's gap is wider or its own atoms hold it.", "With the passivant: Other charges were tried only in r²SCAN, which gave none that HSE06 took up. This cell can't show a shallow level."], "conventions": "Edges, levels and orbitals count from each functional's own valence edge of In₀.₅Ga₀.₅As, where that layer comes nearest to the bare defect, though a lone interstitial inside that layer counts from the edge at its own place. A built-in field makes that edge vary with depth, which moves any energy that changes the charge. A binding energy is what it takes to remove the passivant, and a reaction energy is negative where passivation gives energy off. An energy at an edge or at mid-gap has the Fermi level there in In₀.₅Ga₀.₅As, and each defect in its lowest held charge. Atoms keep their numbers in the clean stack, added ones follow those, and z runs across the layers. Each near atom is at its periodic image nearest the defect, so a bond may cross the cell's edge. An IAO charge is an atom's charge in our DFT code's intrinsic atomic orbitals.", "band_edges_eV": {"HSE06": {"In₀.₅Ga₀.₅As": {"valence": 0.0, "conduction": 0.52}, "amorphous Al₂O₃": {"valence": -2.36, "conduction": 3.07}}, "HISS": {"In₀.₅Ga₀.₅As": {"valence": 0.0, "conduction": 0.84}, "amorphous Al₂O₃": {"valence": -2.87, "conduction": 3.64}}, "TASK": {"In₀.₅Ga₀.₅As": {"valence": 0.0, "conduction": 0.83}, "amorphous Al₂O₃": {"valence": -1.9, "conduction": 4.22}}, "r²SCAN": {"In₀.₅Ga₀.₅As": {"valence": 0.0, "conduction": 0.19}, "amorphous Al₂O₃": {"valence": -1.74, "conduction": 2.63}}, "G₀W₀ from HSE06, in the bulk crystal, on HSE06's scale, with no like correction to the defect's levels": {"known_error": "G₀W₀'s edges aren't shown to be better than the hybrids'. It has no vertex terms or vibrations, its gap of Si is 1.41 eV, or 26% over the 1.12 measured at room temperature, and a start from r²SCAN made seven crystals' gaps 6 to 15% narrower.", "In₀.₅Ga₀.₅As": {"valence": -0.53, "conduction": 0.14}}}, "binding_energy_eV": {"against a free F atom": {"with both in charge 0": {"HSE06": 5.24, "HISS": 5.37, "r²SCAN": 5.41}, "at the valence edge": {"HSE06": 4.39, "HISS": 4.37, "r²SCAN": 4.85}, "at mid-gap": {"HSE06": 4.65, "HISS": 4.79, "r²SCAN": 4.95}, "at the conduction edge": {"HSE06": 4.91, "HISS": 5.2, "r²SCAN": 5.05}}, "against interstitial F, as found at one place 6.6 Å into the In₀.₅Ga₀.₅As": {"at the valence edge, where HSE06 gives that the charge +1": {"HSE06": 1.77, "r²SCAN": 1.81}, "at mid-gap, where HSE06 gives that the charge −1": {"HSE06": 1.93, "r²SCAN": 1.81}, "at the conduction edge, where HSE06 gives that the charge −1": {"HSE06": 1.93, "r²SCAN": 1.81}}}, "reaction_energy_at_mid-gap_eV": {"exchanging atoms with F₂ molecules": {"HSE06": -3.87, "HISS": -4.14, "r²SCAN": -4.09}, "from HF, giving off 1/2 H₂": {"HSE06": -0.97, "HISS": -1.1, "r²SCAN": -1.28}}, "effect on the gap of In₀.₅Ga₀.₅As": {"bare, it has the charge +1 across the gap, as a fixed charge or an ionised donor; with the passivant, it is neutral across the gap": ["HSE06", "HISS", "r²SCAN"]}, "lowest_held_charges_as_the_Fermi_level_rises_through_that_gap": {"bare": {"HSE06": ["+1"], "HISS": ["+1"], "TASK": ["+1", "0"], "r²SCAN": ["+1"]}, "passivated": {"HSE06": ["0"], "HISS": ["0"], "r²SCAN": ["0"]}}, "charge_transition_levels_eV": {"bare": {"+1/0": {"HSE06": 0.85, "HISS": 1.01, "TASK": 0.64, "r²SCAN": 0.56}, "0/−1": {"HSE06": 0.95, "HISS": 1.18, "TASK": 0.98, "r²SCAN": 0.73}}, "passivated": "No deep level was found."}, "agreement_of_the_functionals": {"spread_of_the_binding_energy_at_mid-gap": "0.30 eV, or 6% of HSE06's binding energy", "all_give_the_reaction_with_the_elements_one_sign": true, "all_give_one_effect_on_the_gap": true}, "bare_at_mid-gap_in_HSE06": [{"charge": "+1", "net_spin_moment_mu_B": 0, "atoms": [{"atom": "Ga102", "bonds_angstrom": {"O108": 1.83, "As94": 2.405, "As93": 2.49}, "bond_angles_degrees": [114.0, 115.5, 127.2], "iao_charge": 0.63, "iao_charge_in_the_clean_stack": 0.43}], "largest_move_of_a_host_atom_angstrom": {"within 5 Å": 0.49, "beyond": 0.04}, "included_correction_for_periodic_images_eV": 0.05}], "passivated_in_HSE06": [{"charge": "0", "net_spin_moment_mu_B": 0, "atoms": [{"atom": "F263", "bonds_angstrom": {"Ga102": 1.794}, "iao_charge": -0.55}, {"atom": "Ga102", "bonds_angstrom": {"F263": 1.794, "O108": 1.891, "As94": 2.447, "As93": 2.54}, "bond_angles_degrees": [97.9, 107.5, 108.4, 109.9, 110.2, 122.1], "iao_charge": 0.77, "iao_charge_in_the_clean_stack": 0.43}], "new_bonds_angstrom": {"Ga102–F263": 1.79}, "largest_move_of_a_host_atom_angstrom": {"within 5 Å": 0.14, "beyond": 0.04}, "included_correction_for_periodic_images_eV": 0.0, "near_atoms_angstrom": {"Ga102": [-0.46, -0.56, -0.53], "F263": [0.46, 0.56, 0.53], "O108": [-1.4, -1.83, 0.51], "As93": [-1.66, 1.2, -1.92], "As94": [1.13, -1.78, -1.93], "O182": [-0.66, -0.27, 3.1], "Al241": [-1.21, -1.88, 2.33], "O231": [2.25, -0.87, 2.4], "Al147": [1.07, -0.07, 3.5], "O111": [3.38, 1.28, 1.36], "O256": [0.34, -2.87, 2.69], "O167": [-2.95, -1.16, 2.48], "In99": [3.03, 2.82, -0.1], "Al145": [3.78, -0.39, 1.66], "In101": [-3.17, -2.97, -0.13], "O155": [1.74, 1.55, 3.81], "Ga86": [-0.28, -3.07, -3.53], "Al202": [3.09, 2.16, 2.84], "O184": [2.55, 3.6, 2.05]}}], "charges_tried_and_not_held_with_the_passivant": {"r²SCAN": {"+2": "a hole lay in the stack's own filled states, wholly or in part", "+1": "a hole lay in the stack's own filled states, wholly or in part"}}, "run_times": ["r²SCAN relaxation in our DFT code, 33 runs (261 to 263 atoms): 158 to 2,085 s each on 16 vCPUs (AMD EPYC, AMD EPYC 9755, AMD EPYC 9R45, Intel Xeon).", "search of the defect's forms with the learned potential PET-MAD, 5 runs (261 to 263 atoms): 139 to 327 s each on 16 vCPUs (AMD EPYC, Intel Xeon).", "r²SCAN single point with a search for lower states in our DFT code, 8 runs (261 to 263 atoms): 114 to 438 s each on 32 vCPUs (AMD EPYC, AMD EPYC 9755, Intel Xeon).", "r²SCAN rough single points on the proposed forms in our DFT code, 10 runs (261 to 263 atoms): 34 to 402 s each on 16 vCPUs (AMD EPYC, AMD EPYC 9R45, Intel Xeon).", "HSE06 relaxation in our DFT code, 9 runs (261 to 263 atoms): 266 to 843 s each on 32 vCPUs (AMD EPYC, AMD EPYC 9755, Intel Xeon).", "HSE06 single point with a search for lower states in our DFT code, 4 runs (261 to 262 atoms): 55 to 105 s each on one H200.", "HSE06 relaxation in our DFT code (261 atoms): 43 s on one H200.", "HISS single point with a search for lower states in our DFT code, 3 runs (261 atoms): 72 to 185 s each on one H200.", "HISS single point with a search for lower states in our DFT code, 2 runs (262 atoms): 72 to 74 s each on one H100.", "TASK single point with a search for lower states in our DFT code, 4 runs (261 to 262 atoms): 114 to 194 s each on 32 vCPUs (AMD EPYC).", "relaxations with a learned potential, and not DFT, 7 runs (262 to 263 atoms): 6 to 12 s each on one shared H100.", "HSE06 single point with a search for lower states in our DFT code, 3 runs (262 to 263 atoms): 1,839 to 1,924 s each on 60 vCPUs (AMD EPYC, Intel Xeon).", "HSE06 relaxation in our DFT code (263 atoms): 82 s on one H100.", "HSE06 single point with a search for lower states in our DFT code (263 atoms): 61 s on one H100.", "r²SCAN relaxation in our DFT code (262 atoms): 15 s on one H100."]}